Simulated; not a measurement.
{"formula": "LiCaWF8", "space_group": "I-4", "property": "band gap", "method": {"name": "HSE06, without phonons or spin–orbit coupling", "program": "dft", "known_error": "In our one test on a magnet of a 4d or 5d metal HSE06's gap was about 2 eV wider than the measured one, and in 44 magnetic insulators of 3d metals it missed by 0.7 eV on average."}, "notes": ["The least direct gap is taken within one spin.", "Excitations within a partly filled d shell can absorb light far below this gap.", "Spin–orbit coupling, which is left out, may change this gap.", "An atomic sphere holds only a third to three quarters of a 4d or 5d ion's spin.", "Coordinates of k are in the reciprocal axes of the conventional cell.", "The remaining notes are on the crystal's structure and ground state.", "The gap in r²SCAN+U may be too narrow, but a U on Mo or W can also open a gap in a crystal that is really a metal.", "The magnetic orders were compared without spin–orbit coupling, which is strong on W, and can change which is lowest.", "r²SCAN+U can choose the wrong magnetic order, or give one to a crystal that really has none.", "A U can give moments to a compound with one d electron that really has none, as it does the metal SrVO₃, and VO₂, whose ions really pair."], "caution": "The crystal's structure or ground state is in some doubt; see the notes after the results.", "values": {"band_gap_eV": 3.47, "gap_type": "between opposite spins", "valence_top_at": "zone-boundary point k = (0.5, 0.5, 0)", "conduction_bottom_at": "zone-boundary point k = (0, 0, 1)", "least_direct_gap_eV": 3.49, "least_direct_gap_at": "zone-boundary point k = (0.5, 0.5, 0)", "band_gap_with_spin_orbit_eV": null, "sizes_of_the_largest_moments_within_atomic_spheres_μB": {"W": 0.5}}, "structure": {"cell": {"a": 5.066, "c": 10.379}, "sites": [["Li", "2a", 0, 0, 0], ["Ca", "2c", 0, 0.5, 0.25], ["W", "2b", 0, 0, 0.5], ["F", "8g", 0.1403, 0.193, 0.6496], ["F", "8g", 0.1877, 0.7137, 0.069]], "relaxed_in": "r²SCAN+U (U = 3 eV on W)", "starting_structure": "a calculated one, made by putting other elements into a structure from the Materials Project or the Crystallography Open Database and relaxing it with the learned potential PET-OMat"}, "ground_state": {"method": "r²SCAN+U", "program": "dft", "energy_above_hull_meV_per_atom": 14, "band_gap_eV": 3.39, "band_gap_with_spin_orbit_eV": 3.31, "magnetic_order": "ferromagnetic", "kind_of_order_is_decided_in_this_method": false}, "notes_on_the_results": {"notes": ["The valence top is in the majority spin, and the conduction bottom in the other.", "HSE06 with spin–orbit coupling isn't set up here for magnets. The change that the coupling makes in r²SCAN+U would leave a gap of 3.39 eV, but what it does to this partly filled shell there needn't hold in HSE06.", "The remaining notes are on the crystal's structure and ground state.", "The magnetic order is undecided, since the lowest states are too close to rank with confidence."]}, "run_times": {"this_property": ["HSE06 single point, 2 runs (11 atoms, 4×4×4 k-mesh, spin-polarised): 19 to 32 s each on 16 vCPUs (Intel Xeon).", "PBEsol+U single point, 2 runs (11 atoms, 16 k-points, spin-polarised): 6 s each on 4 vCPUs (Intel Xeon).", "PBEsol+U search for the lowest filling of the orbitals (11 atoms, 16 k-points, spin-polarised, light settings): 10 s on 4 vCPUs (Intel Xeon).", "Together these used 15 vCPU-minutes."]}}